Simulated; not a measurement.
{"material": "amorphous B₃₆H₂₉Si₂₈N₇ at 1.835 g/cm³", "family": "covalent amorphous films", "design": {"base": "B", "second": "H", "second_percent": 29, "third": "N", "third_percent": 7, "fourth": "Si", "fourth_percent": 28, "packing": 82}, "nominal_atomic_percent": {"B": 36.0, "H": 29.0, "N": 7.0, "Si": 28.0}, "method": "Learned potentials (NEPs) cooled 6 melts of about 125 atoms (starting temperature 2200 to 2600 K) at 4.8 to 23 K/ps, at the design's density. Of several coolings of each, the amorphous one of lowest energy was annealed by the learned potential PET-MAD. The amorphous ones were 6 from NEP89. r²SCAN+rVV10 then relaxed each glass's atoms at 0 K. Springs hindered gas molecules from forming while it was hot, and where there is Si they also hinder any O from bonding to C or H. The density is an input. So fast a quench leaves far more dangling bonds than a real film has, and the composition may really crystallise or unmix. VASP then calculated the cells in r²SCAN+rVV10 at one k-point, without spin. A cell counts as relaxed if no force is over 0.15 eV/Å. A learned potential proposes how the ions follow a strain or a field, and directions in which it slides are pinned. That can leave one cell's modulus a fifth too high. The moduli are Voigt's averages, an upper bound. Neighbours are counted within 0.4 Å of the sum of their covalent radii but not across four-membered rings, and their means are over the atoms other than hydrogen. The mean bond length averages each kind of bond's median, and leaves out bonds to hydrogen. The formation energy is from the elements' crystals and molecules, whose runs had their own cutoff and k-meshes, with no correction. The electrons' responses are plain r²SCAN's. The spectrum is of independent electrons on a finer mesh, with the empty bands raised by HSE06's shift. The index is at 633 nm, from ε∞ in a finite field, with that spectrum's dispersion. A defect's absorption can pull a cell's index below √ε∞.", "check_against_measurements": {"summary": "Against measurements on deposited films, at their measured densities, this method's mean error, and its root-mean-square error in a change, were: Young's modulus 15% high and 31% (9 cases, and 4 with no value); index 31% high and 76% (10 cases, and 7 with no value); dielectric constant κ 4% low and 23% (13 cases, and 1 with no value). Over amorphous materials of all sorts, they were 1% high and 2% for 50 bond lengths, and 1% high and 13% for 53 coordination numbers. The index did no better than predicting no change. No formation energy or thermal conductivity was compared.", "properties": {"Young's modulus": {"bar": "missed, with an error in a change of 31%, against a bar of 22% and 143% for predicting no change", "least_change_taken_as_resolved": "37%"}, "dielectric constant κ": {"bar": "missed, with an error in a change of 23%, against a bar of 15% and 40% for predicting no change", "least_change_taken_as_resolved": "27%"}, "mean bond length": {"bar": "missed, with an error in a change of 2.7% among films, against a bar of 2% and 22% for predicting no change", "least_change_taken_as_resolved": "4%"}, "mean coordination number": {"bar": "missed, with an error in a change of 13% (15% among films), against a bar of 10% and 69% for predicting no change", "least_change_taken_as_resolved": "17%"}}, "failed": {"refractive index": "an error in a change of 76%, against a bar of 3.5% and 18% for predicting no change"}}, "density_g_per_cm3": {"mean": 1.835, "standard_error": 0.0, "cells": 6}, "youngs_modulus_gpa": {"mean": 73.556, "standard_error": 2.279, "cells": 6}, "mean_coordination": {"mean": 4.72, "standard_error": 0.038, "cells": 6}, "mean_bond_length_angstrom": {"mean": 1.935, "standard_error": 0.003, "cells": 6}, "formation_energy_ev_per_atom": {"mean": -0.007, "standard_error": 0.01, "cells": 6}, "pressure_gpa": {"mean": -0.032, "standard_error": 0.335, "cells": 6}, "reuss_lower_bound_on_youngs_modulus_gpa": 67.831, "neighbours": {"B": {"B": {"number": 4.274, "median_distance_angstrom": 1.775}, "H": {"number": 0.667, "median_distance_angstrom": 1.194}, "N": {"number": 0.207, "median_distance_angstrom": 1.448}, "Si": {"number": 0.478, "median_distance_angstrom": 2.043}}, "H": {"B": {"number": 0.829, "median_distance_angstrom": 1.194}, "N": {"number": 0.041, "median_distance_angstrom": 1.016}, "Si": {"number": 0.226, "median_distance_angstrom": 1.494}}, "N": {"B": {"number": 1.057, "median_distance_angstrom": 1.448}, "H": {"number": 0.17, "median_distance_angstrom": 1.016}, "Si": {"number": 1.755, "median_distance_angstrom": 1.753}}, "Si": {"B": {"number": 0.614, "median_distance_angstrom": 2.043}, "H": {"number": 0.233, "median_distance_angstrom": 1.494}, "N": {"number": 0.443, "median_distance_angstrom": 1.753}, "Si": {"number": 2.705, "median_distance_angstrom": 2.366}}}, "notes_on_the_results": {"remarks": ["Cell 1 gave no response to a field. Its ε∞ was very uneven or far too large, as a level in the gap can make it, and is left out.", "Cell 2 gave no response to a field. Its ε∞ was very uneven or far too large, as a level in the gap can make it, and is left out.", "Cell 4 gave no response to a field. Its ε∞ was very uneven or far too large, as a level in the gap can make it, and is left out.", "HSE06's highest filled and lowest empty levels at Γ, which may be a defect's, lie 0.60, 0.45, 1.33, 0.69 eV apart in the cells. It puts the six levels on each side of the gap 0.45 eV further apart, on average, than r²SCAN does."]}, "run_times": ["melt and quenches on learned NEPs in LAMMPS, and an anneal on PET-MAD-S 1.6, 6 runs (125 atoms): 6,058 to 9,305 s each on 4 vCPUs (AMD EPYC).", "r²SCAN+rVV10 relaxation in VASP, 6 runs (125 atoms): 591 to 1,704 s each on 16 vCPUs (AMD EPYC, Intel Xeon).", "r²SCAN response to a field in VASP, 4 runs (125 atoms): 1,453 to 2,089 s each on 16 vCPUs (AMD EPYC, Intel Xeon).", "r²SCAN response to a field in VASP (again, by damped steps, as the Born charges had missed their sum rule), 2 runs (125 atoms): 6,095 to 10,721 s each on 16 vCPUs (AMD EPYC).", "r²SCAN+rVV10 force constants in VASP, 4 runs (125 atoms): 660 to 1,302 s each on 16 vCPUs (AMD EPYC, Intel Xeon).", "r²SCAN+rVV10 elastic constants in VASP, 6 runs (125 atoms): 648 to 1,901 s each on 16 vCPUs (AMD EPYC, Intel Xeon).", "HSE06 levels in VASP, 4 runs (125 atoms): 99 to 121 s each on 16 vCPUs (AMD EPYC, Intel Xeon).", "r²SCAN optical spectrum in VASP, 4 runs (125 atoms): 362 to 688 s each on 16 vCPUs (AMD EPYC, Intel Xeon)."]}